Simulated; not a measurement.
{"formula": "Sr2Rh4InBi3", "space_group": "P-4m2", "property": "relaxed structure and formation energy", "method": {"name": "r²SCAN", "program": "dft", "known_error": "On compounds other than oxides and halides in our tests, it missed measured formation enthalpies by 0.06 eV per atom and volumes by 1.6% on average. Its competing phases and elements may have used any of our builds. Put on one zero, their energies agreed within 0.13 meV per atom in nine of ten, but about one magnetic run in fifty ended in another state."}, "notes": ["A learned potential took the relaxation's first steps, and DFT finished it. No distortion of lower symmetry was looked for, except any that an order of spins or orbitals brings, so the crystal may be unstable against one.", "The values with spin–orbit coupling rest on a further run, with no atom moved and the spins started along c. All the others leave it out. In our tests on four compounds of Pb, formation energies lay 0.12 eV per atom below measured enthalpies on average without the coupling, and 0.03 below with it.", "The hull is built from a list of measured and predicted phases of these elements, in the same method. Most of those were relaxed by a learned potential and then loosely by DFT, which in a few left the potential's cell as it was.", "In our tests the cohesive energies of 22 transition metals missed by 0.4 eV per atom on average, and a compound carries its elements' errors in proportion.", "Without spin–orbit coupling, which lowers free atoms of Tl, Pb, Bi and Po, the cohesive energy is too high.", "The states at the Fermi level are averaged over about 0.1 eV.", "A label such as Rh1 counts that element's sites, in the structure's order.", "Our list of phases has no other structure of this formula, so none was compared."], "caution": "Some of these results are doubtful; see the notes after them.", "structure": {"cell": {"a": 4.623, "c": 10.998}, "sites": [["Sr", "2g", 0, 0.5, 0.2474], ["Rh", "1a", 0, 0, 0], ["Rh", "1b", 0.5, 0.5, 0], ["Rh", "2g", 0, 0.5, 0.6281], ["In", "1c", 0.5, 0.5, 0.5], ["Bi", "1d", 0, 0, 0.5], ["Bi", "2g", 0, 0.5, 0.8708]], "relaxed_in": "r²SCAN", "before_relaxation": {"source": "a calculated one from the Alexandria database", "space_group": "P-4m2", "cell": {"a": 4.624, "c": 11.239}, "sites": [["Sr", "2g", 0, 0.5, 0.2481], ["Rh", "1a", 0, 0, 0], ["Rh", "1b", 0.5, 0.5, 0], ["Rh", "2g", 0, 0.5, 0.6305], ["In", "1c", 0.5, 0.5, 0.5], ["Bi", "1d", 0, 0, 0.5], ["Bi", "2g", 0, 0.5, 0.8699]]}}, "values": {"formation_energy_eV_per_atom": -0.502, "energy_above_hull_meV_per_atom": 48, "cohesive_energy_eV_per_atom": 3.96, "band_gap_eV": 0.0, "states_at_fermi_level_per_eV_per_atom": 0.65, "unenhanced_sommerfeld_coefficient_mJ_per_K2_per_mol_of_atoms": 1.53, "density_g_per_cm3": 9.39, "volume_Å3_per_atom": 23.51, "magnetic_order": "antiferromagnetic", "kind_of_order_is_decided_in_this_method": false, "net_moment_μB_per_formula_unit": 0.0, "formation_energy_with_spin_orbit_eV_per_atom": -0.461, "band_gap_with_spin_orbit_eV": 0.0, "states_at_fermi_level_with_spin_orbit_per_eV_per_atom": 0.64, "dimensions_of_bonding": 3, "is_polar": false, "nearest_neighbours_Å": {"Rh–Bi": 2.67, "Rh–In": 2.71, "Sr–Bi": 3.52}, "neighbours": {"Sr": "6 Bi (4 at 3.52 and 2 at 3.61 Å), 8 Rh (4 at 3.54 and 4 at 3.57 Å) and 2 In at 3.61 Å [1 more Bi at 4.14 Å]", "Rh1 and Rh2": "4 Bi at 2.71 Å, 4 Rh at 3.27 Å and 4 Sr at 3.57 Å", "Rh3": "3 Bi (1 at 2.67 and 2 at 2.71 Å), 2 In at 2.71 Å and 4 Sr at 3.54 Å", "In": "4 Rh at 2.71 Å, 4 Bi at 3.27 Å and 4 Sr at 3.61 Å [distorted cuboctahedron]", "Bi1": "4 Rh at 2.71 Å, 4 In at 3.27 Å and 4 Sr at 3.61 Å [distorted cuboctahedron]", "Bi2": "5 Rh (1 at 2.67 and 4 at 2.71 Å) and 4 Sr at 3.52 Å [1 more Sr at 4.14 Å]"}, "lowest_mixture_of_other_formulas": [{"formula": "Sr4Bi3", "space_group": "Pbam", "share_of_atoms": 0.35, "formation_energy_eV_per_atom": -1.114, "structure_is_by_analogy": true}, {"formula": "RhBi", "space_group": "P6_3/mmc", "share_of_atoms": 0.3, "formation_energy_eV_per_atom": -0.192, "structure_is_from": "the Materials Project"}, {"formula": "RhIn", "space_group": "Pm-3m", "share_of_atoms": 0.2, "formation_energy_eV_per_atom": -0.515, "structure_is_from": "the Materials Project"}, {"formula": "Rh", "share_of_atoms": 0.15}], "energy_above_that_mixture_meV_per_atom": 48}, "notes_on_the_results": {"notes": ["The formation energy is relative to fcc Sr (ferromagnetic in r²SCAN, unlike the real metal; the moments lower that metal by about 8 meV per Sr atom), fcc Rh, tetragonal In and rhombohedral Bi.", "The Sr₄Bi₃ in the mixture lies 25 meV per atom below a measured form, which is in space group I-43d (COD 4344124).", "The magnetic order is undecided, since the lowest states are too close to rank with confidence. DFT often gives a metal weak moments that the real one lacks, so this one's may not be real."]}, "run_times": {"relaxation_and_ground_state": ["The learned potential PET-MAD, first guess at the structure, which DFT may not use (10 atoms): 16 s on 4 vCPUs (AMD EPYC).", "r²SCAN single point, 7 runs: from 12 s (10 atoms, 128 k-points, light settings) to 73 s (20 atoms, 64 k-points, spin-polarised, light settings) on 4 vCPUs (AMD EPYC), summing to 3.8 min.", "r²SCAN single point, 9 runs (spin-polarised): from 21 s (10 atoms, 384 k-points) to 56 s (20 atoms, 256 k-points) on 16 vCPUs (AMD EPYC), summing to 5.5 min.", "r²SCAN relaxation, 2 runs (10 atoms, spin-polarised): 23 s (384 k-points, 4 steps) and 25 s (192 k-points, 5 steps) on 16 vCPUs (AMD EPYC).", "r²SCAN single point with band energies (20 atoms, 256 k-points, bands at 75 k-points, spin-polarised): 88 s on 16 vCPUs (AMD EPYC).", "r²SCAN single point with density of states (20 atoms, 50 k-points, 400-point k-mesh for the density of states, spin-polarised): 48 s on 16 vCPUs (AMD EPYC).", "r²SCAN+SOC single point with density of states (20 atoms, 50 k-points, 400-point k-mesh for the density of states): 1.8 min on 16 vCPUs (AMD EPYC).", "Together these used 3.0 vCPU-hours."]}}